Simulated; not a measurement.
{"layers_of": "C6H6", "formula": "C6H6", "series": "Only the coverage changes.", "abbreviations": {"C6H6": "benzene, C6H6"}, "face": "Mo(110)", "about": "Part of a network of reactions for the thermal atomic layer deposition of Mo on itself. The slab was cut from the crystal at rev-vdW-DF2's lattice (a = 3.149 Å), and is 6.7 Å thick, with its lowest 50% of atoms held. In rev-vdW-DF2's tests of this slab with Cl, CO and an adatom, a finer k-mesh than the energies' moved an energy of adsorption by up to 0.03 eV (1.5%), a wider cell (where the site was the same) by 0.02 eV (0.8%), and more held layers by 0.02 eV (0.9%), where the percentages are of those energies' mean size. ", "method": "Plane-wave PAW DFT in our DFT code. rev-vdW-DF2 made the structures and vibrations, from starts that learned potentials proposed, and r²SCAN+rVV10, optB88-vdW and RPBE are single points on those structures. optB88-vdW is close kin to rev-vdW-DF2, so their agreement shows little. RPBE has no dispersion, so it binds large fragments too weakly, to the slab and to each other. A star marks what is adsorbed. Energies are electronic, with no zero-point energy unless they say so. PET-MAD ran with D3 dispersion. The slab is Mo64, with its lowest 32 atoms held, in a cell of 1.12 nm² by 25 Å, with a dipole correction. Its k-mesh is 2×2 shifted for structures and 3×3 for energies, which are extrapolated from a Gaussian smearing of 0.2 eV. Each energy had a search for lower electronic states. rev-vdW-DF2's also tested for a magnet, and the other methods have spin only where it found one. Each layer is the lowest that was found with every copy whole and touching the slab, and with no atom of the slab over about 1.8 Å from its site. It has to repeat with the cell, so an order that doesn't fit is missed. Copies may not come within bonding distance, of about 1.25 single bonds, except by metal, Si or B atoms, or as bare P. Nothing here tests a layer against breaking up, or against a compound of the film. The cell holds only a few copies, and some counts can't pack evenly in it. So where the binding jumps, and by how much, depends on the cell as well as on the ligand. ", "known_errors": ["Against 9 binding energies of H, O and small molecules on Ru, Rh and Ir, derived from measurements, the mean absolute error was 0.33 eV (29% of the mean size) in rev-vdW-DF2, 0.49 (43%) in r²SCAN+rVV10, 0.33 (29%) in optB88-vdW and 0.29 (25%) in RPBE. In rev-vdW-DF2, all of them were too strong. RPBE's error is mostly that of NH₃ and two alkanes, which it binds too weakly or not at all. In rev-vdW-DF2, 7 differences between them of over 0.2 eV (0.61 on average) were 25% off, and 100% had the right sign. So rev-vdW-DF2 missed our pass mark (0.2 eV and 25%, with differences under 50% off and 85% right in sign). Trends between faces are barely tested. No measured case had a halogen, a precursor or a large ligand, or was on Mo or a compound.", "Against the 7 densest layers seen in vacuum on Ru and Rh, the mean absolute error was 0.10 of a layer (17% of the mean size) in rev-vdW-DF2, 0.14 (23%) in r²SCAN+rVV10, 0.10 (17%) in optB88-vdW and 0.08 (14%) in RPBE. Ours end where one more molecule binds by under 30 kT, partly at assumed temperatures, and Cl's and Br's were 56% and 31% too dense in rev-vdW-DF2, though slow sticking may limit the measured ones. Against 2 measured falls of binding with coverage on Ru, the mean absolute error was 0.18 eV (41% of the mean size) in rev-vdW-DF2, 0.15 (34%) in r²SCAN+rVV10, 0.18 (40%) in optB88-vdW and 0.07 (16%) in RPBE. So rev-vdW-DF2 met our pass mark (20% in the layers, and 0.2 eV and 50% in the falls). No measured case was of a large ligand, or on Mo or a compound.", "For 42 random fragments and faces, a search twice as long from another seed differed by 0.010 eV a copy on average over 216 counts (4% of their mean change with coverage), and 0.24 at worst, where no atom of the slab had moved by over 0.8 Å. Where one had, it was 0.037 eV a copy on average over 69 counts (11% of their mean change with coverage), and 0.23 at worst.", "In 54 random cases with no spin in the narrower cells, VASP's r²SCAN+rVV10 gave the changes in a copy's mean energy with coverage within 0.011 eV of this program's on average (2.4% of their mean size), and 0.05 eV at worst."], "search": "At each count the learned potential PET-MAD began 64 to 96 relaxations, of ordered and random arrangements and of changes to the lowest. Another learned potential also ranked the lowest, with short anneals. DFT relaxed up to 5 of each count, and a lower one may exist.", "reaction": "C6H6(g) → C6H6*", "how_to_read": "A further copy's energy is the mean for those added since the row before. Structures have z from the clean slab's highest atom, and leave out H. Distances between copies leave out H.", "clean_face_in_rev-vdW-DF2": {"sides_Å": [[10.91, 0.0], [-3.64, 10.28]], "repeats_of_its_smallest_cell": 16, "work_function_eV": 4.84, "highest_atoms_Å": "Mo 0.00 0.00 -2.14; Mo -0.91 2.57 -2.14; Mo -1.82 5.14 -2.14; Mo -2.73 7.71 -2.14; Mo 2.73 0.00 -2.14; Mo 1.82 2.57 -2.14; Mo 0.91 5.14 -2.14; Mo 0.00 7.71 -2.14; Mo 5.45 0.00 -2.14; Mo 4.54 2.57 -2.14; Mo 3.64 5.14 -2.14; Mo 2.73 7.71 -2.14; Mo 8.18 0.00 -2.14; Mo 7.27 2.57 -2.14; Mo 6.36 5.14 -2.14; Mo 5.45 7.71 -2.14; Mo 0.91 1.28 0.00; Mo 0.00 3.86 0.00; Mo -0.91 6.43 0.00; Mo -1.82 9.00 0.00; Mo 3.64 1.29 0.00; Mo 2.73 3.86 0.00; Mo 1.82 6.43 0.00; Mo 0.91 9.00 0.00; Mo 6.36 1.29 0.00; Mo 5.45 3.86 0.00; Mo 4.54 6.43 0.00; Mo 3.64 9.00 0.00; Mo 9.09 1.29 0.00; Mo 8.18 3.86 0.00; Mo 7.27 6.43 0.00; Mo 6.36 9.00 0.00"}, "layers": [{"copies": 1, "per_nm²": 0.9, "each_further_copy_eV": {"rev-vdW-DF2": -2.52, "r²SCAN+rVV10": -2.8, "optB88-vdW": -2.33, "RPBE": -0.94, "range": "1.86 eV, 87% of their mean size (0.47 eV without RPBE)", "signs": "agree"}, "in_rev-vdW-DF2": {"copies_by_their_bonds": {"C to 1 Mo (×3); C to 2 Mo (×2); C to 3 Mo": 1}, "bonds_to_the_slab_Å": {"C–Mo": "2.20 to 2.66"}, "mean_bader_charge_e": -0.9, "work_function_eV": 4.17, "largest_move_of_a_slab_atom_Å": 0.15, "structure_Å": "C -0.70 8.19 2.01; C 0.59 8.82 2.27; C 1.76 7.99 2.27; C 1.65 6.54 2.33; C 0.32 5.95 2.26; C -0.85 6.76 2.27"}}, {"copies": 2, "per_nm²": 1.8, "each_further_copy_eV": {"rev-vdW-DF2": -2.45, "r²SCAN+rVV10": -2.75, "optB88-vdW": -2.27, "RPBE": -0.73, "range": "2.02 eV, 99% of their mean size (0.48 eV without RPBE)", "signs": "agree"}, "mean_of_all_copies_eV": {"rev-vdW-DF2": -2.48, "r²SCAN+rVV10": -2.77, "optB88-vdW": -2.3, "RPBE": -0.84}, "in_rev-vdW-DF2": {"copies_by_their_bonds": {"C to 1 Mo (×3); C to 2 Mo (×2); C to 3 Mo": 2}, "bonds_to_the_slab_Å": {"C–Mo": "2.19 to 2.64"}, "to_the_nearest_other_copy_Å": "3.78", "mean_bader_charge_e": -1.0, "work_function_eV": 3.76, "largest_move_of_a_slab_atom_Å": 0.16, "structure_Å": "C 6.20 1.40 2.33; C 4.87 0.82 2.26; C 3.69 1.63 2.26; C 3.86 3.06 2.01; C 5.15 3.69 2.26; C 6.31 2.86 2.26; C 6.42 7.43 2.26; C 7.58 6.59 2.26; C 8.87 7.22 2.01; C 9.04 8.65 2.26; C 7.86 9.47 2.26; C 6.53 8.89 2.33"}}, {"copies": 3, "per_nm²": 2.7, "each_further_copy_eV": {"rev-vdW-DF2": -1.41, "r²SCAN+rVV10": -1.7, "optB88-vdW": -1.2, "RPBE": 0.58, "range": "2.28 eV, 187% of their mean size (0.50 eV without RPBE)", "signs": "differ, but only by RPBE's"}, "mean_of_all_copies_eV": {"rev-vdW-DF2": -2.13, "r²SCAN+rVV10": -2.42, "optB88-vdW": -1.93, "RPBE": -0.36}, "in_rev-vdW-DF2": {"copies_by_their_bonds": {"C to 1 Mo (×2); C to 2 Mo (×4)": 2, "C to 1 Mo (×4); C to 2 Mo (×2)": 1}, "bonds_to_the_slab_Å": {"C–Mo": "2.16 to 2.64"}, "to_the_nearest_other_copy_Å": "3.27 to 3.29", "mean_bader_charge_e": -1.18, "work_function_eV": 3.42, "largest_move_of_a_slab_atom_Å": 0.19, "structure_Å": "C -0.83 6.42 2.34; C -1.54 7.67 2.09; C -3.01 7.67 2.16; C -3.72 6.43 2.34; C -3.01 5.18 2.09; C -1.54 5.18 2.16; C 1.46 3.80 2.16; C 0.96 2.43 2.12; C 1.96 1.33 2.12; C 3.40 1.62 2.29; C 3.81 3.01 2.13; C 2.87 4.08 2.30; C 4.90 9.05 2.16; C 5.41 10.42 2.12; C 4.40 11.52 2.12; C 2.97 11.24 2.30; C 2.55 9.85 2.14; C 3.49 8.78 2.30"}}, {"copies": 4, "per_nm²": 3.6, "each_further_copy_eV": {"rev-vdW-DF2": 0.62, "r²SCAN+rVV10": 0.6, "optB88-vdW": 0.47, "RPBE": 2.2, "range": "1.73 eV, 178% of their mean size (0.15 eV without RPBE)", "signs": "agree"}, "mean_of_all_copies_eV": {"rev-vdW-DF2": -1.44, "r²SCAN+rVV10": -1.66, "optB88-vdW": -1.33, "RPBE": 0.28}, "in_rev-vdW-DF2": {"copies_by_their_bonds": {"C to 1 Mo (×3); C to 2 Mo (×3)": 2, "C to 1 Mo (×2); C to 3 Mo; H to 1 Mo": 2}, "bonds_to_the_slab_Å": {"C–Mo": "2.18 to 2.69", "H–Mo": "1.96"}, "to_the_nearest_other_copy_Å": "3.11", "mean_bader_charge_e": -0.83, "work_function_eV": 3.41, "largest_move_of_a_slab_atom_Å": 0.16, "structure_Å": "C 8.75 6.97 2.22; C 9.99 6.27 2.30; C 9.96 4.84 2.05; C 8.72 4.08 2.25; C 7.50 4.81 2.29; C 7.49 6.26 2.31; C 4.54 6.20 3.67; C 4.37 4.94 4.23; C 3.46 4.06 3.62; C 2.76 4.39 2.47; C 2.84 5.75 1.89; C 3.85 6.61 2.52; C 2.72 11.41 2.30; C 2.69 9.98 2.05; C 1.45 9.22 2.25; C 0.23 9.96 2.29; C 0.22 11.40 2.31; C 1.48 12.11 2.22; C 0.91 1.06 3.67; C 0.73 -0.20 4.23; C -0.17 -1.08 3.62; C -0.88 -0.75 2.47; C -0.79 0.61 1.89; C 0.22 1.47 2.52"}}], "denser_layers": "With 5 copies PET-MAD's relaxations left no such layer: two copies came within bonding distance (29 starts); a copy rose out of contact with the slab (3 starts). DFT didn't try that count. Beyond 3 in the cell further copies are unbound against C6H6(g) in every method, so those rows are forced packings. A real layer may saturate well before that.", "whether_the_methods_agree_on_further_copies": {"margin_eV": 0.05, "on_each_member's_sign": {"agree": 3, "disagree": 1}, "on_each_pair's_order": {"agree": 5, "disagree": 0, "too_close_to_tell": 1}}, "run_times": ["a search for a fragment's layers with the learned potential PET-MAD (136 atoms): 1,850 s on 16 vCPUs (AMD EPYC).", "anneals by molecular dynamics, and relaxations with a learned potential, and not DFT, 4 runs (76 to 112 atoms): 32 to 93 s each on one shared H100.", "relaxations with a learned potential, and not DFT, 4 runs (76 to 112 atoms): 1 to 2 s each on one shared H100.", "rev-vdW-DF2 relaxation of a slab in our DFT code, 18 runs (64 to 112 atoms): 29 to 365 s each on 16 vCPUs (AMD EPYC).", "rev-vdW-DF2 single point on a slab in our DFT code, with a search for lower electronic states, 6 runs (64 to 112 atoms): 20 to 537 s each on 16 vCPUs (AMD EPYC).", "r²SCAN+rVV10 single point on a slab in our DFT code, with a search for lower electronic states, 5 runs (64 to 112 atoms): 166 to 220 s each on 16 vCPUs (AMD EPYC).", "optB88-vdW single point on a slab in our DFT code, with a search for lower electronic states, 5 runs (64 to 112 atoms): 41 to 104 s each on 16 vCPUs (AMD EPYC).", "RPBE single point on a slab in our DFT code, with a search for lower electronic states, 5 runs (64 to 112 atoms): 44 to 72 s each on 16 vCPUs (AMD EPYC)."]}